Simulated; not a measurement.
{"formula": "UAl3", "space_group": "Pm-3m", "property": "relaxed structure and ground state", "method": {"name": "r²SCAN+rVV10", "program": "dft", "spin_orbit_shift_from": {"band gap": "r²SCAN+rVV10+SOC", "formation energy": "r²SCAN+rVV10+SOC"}, "in_general": "The crystal is relaxed with density functional theory in a plane-wave PAW code, using r²SCAN+rVV10, with spin. That is r²SCAN, a meta-GGA functional, with the nonlocal rVV10 term for dispersion forces. DFT starts from a learned potential's guess (PET-MAD or PET-OMat) where that lies near the starting structure, and from the starting structure too where the guess goes far. A few collinear magnetic orders are tried wherever a moment survives, and the relaxation keeps the starting symmetry unless such an order lowers it. All this is at 0 K, for perfectly ordered crystals, without zero-point energy, spin–orbit coupling or a Hubbard U.", "caveats": ["The moments on uranium are the spins alone, without the orbital moment, which opposes the spin and is usually as large or larger. The real moments on uranium, and their order, may be quite different, and in many such metals they vanish.", "DFT can miss strong correlation in the 5f bands of uranium, so the real states at the Fermi level may be quite different.", "In our tests, r²SCAN's volumes for metals with moments on uranium ran from 4% too small to 7% too large."]}, "notes": ["A partly filled 5f shell has several states in r²SCAN, and a calculation can end in one that is up to 0.1 eV per atom above the lowest, with another gap and another ranking of the magnetic orders. In our tests, r²SCAN's volumes for metals with moments on uranium ran from 4% too small to 7% too large.", "The moments on uranium are the spins alone, without the orbital moment, which opposes the spin and is usually as large or larger. The real moments on uranium, and their order, may be quite different, and in many such metals they vanish.", "Uranium has no stable isotope, so this crystal is radioactive."], "caution": "Some of these results are doubtful; see the notes after them.", "structure": {"cell": {"a": 4.276}, "sites": [["U", "1a", 0, 0, 0], ["Al", "3c", 0, 0.5, 0.5]], "relaxed_in": "r²SCAN+rVV10", "starting_structure": "a calculated one from the Materials Project", "before_relaxation": {"space_group": "Pm-3m", "cell": {"a": 4.28}, "sites": [["U", "1a", 0, 0, 0], ["Al", "3c", 0, 0.5, 0.5]]}}, "values": {"volume_Å3_per_atom": 19.55, "density_g_per_cm3": 6.77, "formation_energy_eV_per_atom": -0.248, "cohesive_energy_eV_per_atom": 4.56, "band_gap_eV": 0.0, "formation_energy_with_spin_orbit_eV_per_atom": -0.255, "band_gap_with_spin_orbit_eV": 0.0, "magnetic_order": "antiferromagnetic", "net_spin_moment_μB_per_formula_unit": 0.0, "largest_atomic_spin_moment_μB": 2.29}, "notes_on_the_results": {"notes": ["Relaxed UAl₃: space group Pm-3m, 4 atoms in the primitive cell, 19.55 Å³ per atom, 6.77 g/cm³", "Neighbours: U has 12 Al at 3.02 Å [cuboctahedron]. Al has 4 U at 3.02 Å and 8 Al at 3.02 Å [cuboctahedron].", "Formation energy: −0.248 eV per atom, from α-U (space group Cmcm) and fcc Al (space group Fm-3m).", "Cohesive energy: 4.56 eV per atom, from free atoms. The elements' own are U 6.01, Al 3.74. U's measured enthalpy of sublimation is 5.5 eV (the OECD NEA's Chemical Thermodynamics). The method's error in an element's own can carry over to a compound's. The calculated values leave out spin–orbit coupling, which raises the cohesive energy of this crystal by 0.01 eV per atom, to 4.57. That estimate combines the change in its formation energy with those in the elements' own cohesive energies.", "Magnetism: antiferromagnetic, with no net moment. Spins are opposed in all of the U–U pairs at 4.28 Å and in none at 6.05 Å. The spins form alternating (111) layers, 2.5 Å apart. The moments within atomic spheres, whose radii are about 0.4 of each atom's shortest bond and so grow with it, are U ±2.29 μB.", "This is the lowest state found from five collinear starts. On the structure relaxed from parallel spins, rougher runs with fewer k-points give the states these energies in meV per U, by the share of U–U pairs that are opposed: this order (all at 4.28 Å), −157; 2/3 at 4.28 Å, −102; 1/3 at 4.28 Å, −50; parallel, 0. With the full k-points, and relaxed only where that promised a gain, this state lies 152 meV per U below parallel spins. Relaxing this order promised next to no gain, so its structure is the one to which the parallel start relaxed. The list leaves out the state without moments, which lies at +697.", "The fillings of the 5f orbitals in these states weren't compared, so some of the difference between them may not be a coupling of the spins. A test from parallel spins can end in the filling that they have here, and so can't rule that out.", "Band gap (r²SCAN+rVV10): none, so it is a metal. The density of states at the Fermi level, averaged over about 0.1 eV, is 0.51 per eV per atom. DFT can miss strong correlation in the 5f bands of uranium, so the real states at the Fermi level may be quite different.", "In r²SCAN+rVV10 it is a metal with spin–orbit coupling and without it. The coupling raises the density of states at the Fermi level by 0.08 per eV per atom, to 0.59.", "Spin moments in μB with the coupling (and without it, on the same k-mesh), given without their signs, and started from the ground state's own along c: U 2.16 (2.31). Orbital moments aren't counted.", "In r²SCAN+rVV10 the coupling lowers the formation energy by 0.007 eV per atom, to −0.255."]}, "run_times": {"this_calculation": ["r²SCAN+rVV10 single point, 8 runs: from 4 s (4 atoms, 500 k-points, light settings) to 42 s (8 atoms, 8×8×8 k-mesh, spin-polarised) on 4 vCPUs, summing to 2.2 min.", "r²SCAN+rVV10 relaxation (4 atoms, 500 k-points, spin-polarised, 5 steps): 46 s on 4 vCPUs (Intel Xeon).", "r²SCAN+rVV10 relaxation (4 atoms, 2,916 k-points, spin-polarised, 4 steps): 28 s on 16 vCPUs (Intel Xeon).", "r²SCAN+rVV10 single point with band energies (8 atoms, 8×8×8 k-mesh, bands at 68 k-points, spin-polarised): 10 s on 16 vCPUs (Intel Xeon).", "r²SCAN+rVV10 single point with density of states (8 atoms, 5×5×5 k-mesh, 10×10×10 k-mesh for the density of states, spin-polarised): 20 s on 4 vCPUs (Intel Xeon).", "r²SCAN+rVV10+SOC single point with density of states (8 atoms, 5×5×5 k-mesh, 10×10×10 k-mesh for the density of states): 82 s on 16 vCPUs (Intel Xeon).", "Together these used 45 vCPU-minutes."]}}